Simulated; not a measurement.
{"formula": "Rb2AgRhCl6", "space_group": "Fm-3m", "property": "lattice thermal conductivity", "of": {"temperature_K": 300}, "method": {"name": "harmonic phonons by finite displacements in r²SCAN+rVV10", "program": "Our DFT code for the forces and phonopy 4.13 for the interpolation, with our own scripts for the force constants and sums", "known_error": "In our tests of r²SCAN, 11 of 136 crystals with a measured structure had an imaginary mode, and in 7 crystals whose lowest mode was at 20i to 73i cm⁻¹, VASP's lay within 9 cm⁻¹ of it."}, "notes": ["The remaining notes are on the crystal's structure and ground state.", "r²SCAN+rVV10 puts Cu's and Ag's filled d levels too high, so such a compound's gap is typically 1 to 2 eV too narrow, and can close."], "caution": "Some of these results are doubtful; see the notes after them.", "structure": {"cell": {"a": 9.968}, "sites": [["Rb", "8c", 0.25, 0.25, 0.25], ["Ag", "4a", 0, 0, 0], ["Rh", "4b", 0.5, 0.5, 0.5], ["Cl", "24e", 0.2632, 0, 0]], "relaxed_in": "r²SCAN+rVV10", "starting_structure": "a calculated one from the Open Quantum Materials Database"}, "values": {"conductivity_W_per_m_K": null}, "ground_state": {"method": "r²SCAN+rVV10", "program": "our DFT code", "energy_above_hull_meV_per_atom": 0, "magnetic_order": "none"}, "notes_on_the_results": {"notes": ["No conductivity was calculated, since the Boltzmann equation needs every phonon to be real.", "There are imaginary modes at 3 of the 6 wavevectors that were calculated. The lowest calculated mode is 18i cm⁻¹ at Γ. It has 100% of its kinetic energy on Cl. Cl moves furthest. So the crystal would probably distort at 0 K, unless zero-point motion prevents it. Heat can make such a structure stable, which harmonic phonons can't show."]}, "run_times": {"this_property": ["Our DFT code, r²SCAN+rVV10 single point (10 atoms, 128 k-points): 11 s on 4 vCPUs (Intel Xeon).", "Our DFT code, r²SCAN+rVV10 single point, 24 runs: from 6 s (10 atoms, 128 k-points) to 95 s (40 atoms, 32 k-points) on 16 vCPUs, summing to 15 min.", "Our DFT code, r²SCAN DFPT permittivity and Born charges with their ground state (10 atoms, 5×5×5 k-mesh, further k-points of its own for the field's response): 9 s on 16 vCPUs (AMD EPYC).", "phonopy, phonon spectrum and thermal properties from given force constants (10 atoms): 3 s on 4 vCPUs (Intel Xeon).", "phonopy, phonon density of states from given force constants (10 atoms): 2 s on 4 vCPUs (Intel Xeon).", "Together these used 4.0 vCPU-hours."]}}